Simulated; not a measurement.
{"material": "amorphous Hf₀.₆Si₀.₄O₁.₄₅N₀.₃₆ on InAlAs₂", "family": "amorphous insulators on silicon, germanium and other cubic channels", "design": {"channel": "InAlAs2", "host": "Hf", "guest": "Si", "share": 0.4, "nitrogen": 0.2}, "what": "one periodic stack of amorphous Hf₀.₆Si₀.₄O₁.₄₅N₀.₃₆ and InAlAs₂(001), with two interfaces", "formula": "Al24Hf32In24As40N22O85Si21", "method": "A stack is periodic, with two abrupt interfaces on InAlAs₂(001), and has no native oxide, interlayer, hydrogen or fixed charge. Both of the channel's faces end in Al and In. The insulator has just enough extra anions to take the electrons of the faces' cut bonds. The channel is an unstrained, ordered cell of eight atoms, and not a random alloy. The insulator was melted and quenched between the faces by the learned potential PET-MAD, with every mass set to 25 u, under restraints that keep the channel whole, its back bonds free of anions, the anions apart and the film unpolarised. Then r²SCAN relaxed it for up to about eight steps at one k-point, with the channel's inner planes held, and lined up the two sides by the potentials at their atoms. The insulator's edges are medians over 6 cells of the glass alone, which PET-MAD quenched and r²SCAN relaxed. They are from PBE0 with 1/ε∞ of exact exchange, in one snapshot of PET-MAD's zero-point and 300 K vibrations. The channel's edges are HSE06's at r²SCAN's lattice, with the valence edge raised as spin–orbit coupling raises r²SCAN's. The code is our DFT code, but for the channel's lattice and spin–orbit shift and the glass's ε∞, which are VASP's.", "check_against_measurements": {"summary": "This method failed its check, against internal photoemission from one group on 12 channels and photoemission from seven groups on silicon. Between channels, a change in the insulator's conduction edge over the channel's valence edge was 0.68 eV off (root mean square), where 0.5 was allowed and predicting no change gives 0.70. A change of insulator was 0.69 eV off for electrons, against 0.64, and 0.87 for holes, against 0.92. Without silica, both were about twice as far off as predicting no change. Against internal photoemission, the conduction edges of insulators other than silica lay 0.5 eV too low on silicon, on average, and 0.5 eV too high on germanium. Barriers for holes were 0.7 eV too high on average, and Al₂O₃'s and HfO₂'s on silicon 0.9 to 2.3 eV too high. Nine of the alloy channels weren't compared, SiGe among them. The channel's gap, which the barrier for electrons subtracts, is unchecked, as are the density, the permittivity and the bonds.", "properties": {}}, "caveats": ["The potential feels no long-range field, and it sets where the ions near the interface end up, and so the interface's dipole. Melting eight pairs again in r²SCAN moved their mean barriers by up to 0.7 eV, and the standard errors leave that out.", "A stack has a gap if r²SCAN gives it over 0.3 eV at its one k-point. The others are averaged in, and the mean is unsound if they are the majority.", "By our own rule, a cell is partly crystallised if its cations' strongest Bragg peak is over half a perfect crystal's. Glassy ones have 0.15 to 0.4 of it, and some lie between.", "The hybrid's gaps of these glasses can miss those of real films by about 2 eV either way. Silica's is 9.9 eV against a measured 8.9 (Afanas'ev and Stesmans, 2000)."], "this_stack": {"electron_barrier_ev": 1.798, "hole_barrier_ev": 2.578, "r2scan_gap_at_one_k_point_ev": 1.686}, "mean_of_all_stacks": {"electron_barrier_ev": 1.953, "hole_barrier_ev": 2.42, "percent_with_a_gap": 100.0}, "partly_crystallised": false, "strongest_bragg_peak_of_the_cations": 0.188, "mean_atom_of_the_channel_faces": {"bonds_to_insulator_anions": 1.938, "bonds_to_insulator_cations": 0.125, "bonds_along_the_face": 0.0, "share_with_under_four_bonds": 0.125}, "largest_force_left_ev_angstrom": 0.061, "quench_ps": 13.8, "structure_from_learned_potential": {"lattice_angstrom": [[11.771, 0.0, 0.0], [0.0, 11.771, 0.0], [0.0, 0.0, 33.039]], "sites_fractional": [["Al", 0.9774, 0.0378, 0.4503], ["In", 0.3103, 0.3233, 0.4442], ["Al", 0.9995, 0.4671, 0.4411], ["In", 0.2931, 0.8015, 0.4403], ["Al", 0.4847, 0.0011, 0.4601], ["In", 0.7659, 0.2772, 0.4426], ["Al", 0.5061, 0.5106, 0.4501], ["In", 0.7148, 0.7089, 0.4286], ["As", 0.1318, 0.3673, 0.3975], ["As", 0.39, 0.1319, 0.4085], ["As", 0.1089, 0.8906, 0.4083], ["As", 0.3925, 0.6337, 0.4017], ["As", 0.6061, 0.3785, 0.4023], ["As", 0.8763, 0.1324, 0.3957], ["As", 0.6022, 0.8836, 0.4029], ["As", 0.8921, 0.6132, 0.3984], ["Al", 0.0041, 0.2482, 0.3553], ["In", 0.2497, 0.0087, 0.3599], ["Al", 0.0034, 0.7541, 0.3585], ["In", 0.2555, 0.5084, 0.3559], ["Al", 0.5, 0.2463, 0.3576], ["In", 0.7457, 0.9956, 0.3561], ["Al", 0.5015, 0.7552, 0.3555], ["In", 0.747, 0.4955, 0.355], ["As", 0.1142, 0.125, 0.3117], ["As", 0.3858, 0.375, 0.3117], ["As", 0.1142, 0.625, 0.3117], ["As", 0.3858, 0.875, 0.3117], ["As", 0.6142, 0.125, 0.3117], ["As", 0.8858, 0.375, 0.3117], ["As", 0.6142, 0.625, 0.3117], ["As", 0.8858, 0.875, 0.3117], ["Al", 0.0, 0.0, 0.2672], ["In", 0.25, 0.25, 0.2672], ["Al", 0.0, 0.5, 0.2672], ["In", 0.25, 0.75, 0.2672], ["Al", 0.5, 0.0, 0.2672], ["In", 0.75, 0.25, 0.2672], ["Al", 0.5, 0.5, 0.2672], ["In", 0.75, 0.75, 0.2672], ["As", 0.1142, 0.375, 0.2227], ["As", 0.3858, 0.125, 0.2227], ["As", 0.1142, 0.875, 0.2227], ["As", 0.3858, 0.625, 0.2227], ["As", 0.6142, 0.375, 0.2227], ["As", 0.8858, 0.125, 0.2227], ["As", 0.6142, 0.875, 0.2227], ["As", 0.8858, 0.625, 0.2227], ["Al", 0.0, 0.25, 0.1781], ["In", 0.25, 0.0, 0.1781], ["Al", 0.0, 0.75, 0.1781], ["In", 0.25, 0.5, 0.1781], ["Al", 0.5, 0.25, 0.1781], ["In", 0.75, 0.0, 0.1781], ["Al", 0.5, 0.75, 0.1781], ["In", 0.75, 0.5, 0.1781], ["As", 0.1142, 0.125, 0.1336], ["As", 0.3858, 0.375, 0.1336], ["As", 0.1142, 0.625, 0.1336], ["As", 0.3858, 0.875, 0.1336], ["As", 0.6142, 0.125, 0.1336], ["As", 0.8858, 0.375, 0.1336], ["As", 0.6142, 0.625, 0.1336], ["As", 0.8858, 0.875, 0.1336], ["Al", 0.9997, 0.9935, 0.0895], ["In", 0.249, 0.2559, 0.0885], ["Al", 0.9994, 0.504, 0.0892], ["In", 0.2501, 0.7493, 0.0849], ["Al", 0.4925, 0.0071, 0.0907], ["In", 0.7527, 0.2469, 0.0913], ["Al", 0.4932, 0.5115, 0.0868], ["In", 0.7427, 0.7548, 0.0852], ["As", 0.1139, 0.3839, 0.0451], ["As", 0.3938, 0.1377, 0.0454], ["As", 0.0971, 0.8657, 0.0409], ["As", 0.3913, 0.6399, 0.0347], ["As", 0.6253, 0.3856, 0.0505], ["As", 0.8875, 0.1198, 0.0476], ["As", 0.5949, 0.8879, 0.0434], ["As", 0.8861, 0.6239, 0.0402], ["Al", 0.0111, 0.239, 0.0041], ["In", 0.2393, 0.0127, 0.0111], ["Al", 0.0054, 0.7203, 0.9884], ["In", 0.2302, 0.5256, 0.9973], ["Al", 0.5278, 0.264, 0.0031], ["In", 0.726, 0.0247, 0.0036], ["Al", 0.4622, 0.8353, 0.9854], ["In", 0.8026, 0.441, 0.0054], ["N", 0.0434, 0.986, 0.6955], ["Hf", 0.4488, 0.1882, 0.8792], ["O", 0.364, 0.7088, 0.7206], ["O", 0.952, 0.7708, 0.6965], ["O", 0.0244, 0.9483, 0.7725], ["Si", 0.0072, 0.0209, 0.6464], ["O", 0.5631, 0.5078, 0.5459], ["Si", 0.4595, 0.383, 0.7099], ["Hf", 0.0417, 0.5976, 0.5227], ["O", 0.6877, 0.7279, 0.5642], ["O", 0.8092, 0.8849, 0.7697], ["N", 0.1741, 0.1224, 0.8578], ["Si", 0.7874, 0.8906, 0.4998], ["O", 0.0589, 0.3978, 0.7982], ["O", 0.7295, 0.857, 0.6926], ["O", 0.1325, 0.6493, 0.692], ["Hf", 0.9696, 0.3001, 0.7566], ["O", 0.1248, 0.1594, 0.9824], ["Hf", 0.0667, 0.3044, 0.6586], ["Hf", 0.9891, 0.5648, 0.8152], ["Hf", 0.6688, 0.1367, 0.5322], ["Hf", 0.1202, 0.8129, 0.6689], ["O", 0.6026, 0.7012, 0.6535], ["Hf", 0.7557, 0.4743, 0.7591], ["O", 0.3089, 0.2104, 0.9248], ["N", 0.0499, 0.5544, 0.8755], ["O", 0.0656, 0.7601, 0.5321], ["O", 0.2354, 0.7426, 0.8832], ["Si", 0.4013, 0.8254, 0.5292], ["O", 0.1557, 0.7089, 0.807], ["Hf", 0.1189, 0.2794, 0.8389], ["Hf", 0.7142, 0.6078, 0.5239], ["O", 0.4368, 0.3547, 0.8978], ["O", 0.8875, 0.9417, 0.4749], ["Hf", 0.5978, 0.4483, 0.8334], ["O", 0.5654, 0.2668, 0.8396], ["O", 0.7518, 0.7652, 0.4883], ["O", 0.6249, 0.5876, 0.4692], ["O", 0.7822, 0.8597, 0.9698], ["O", 0.3752, 0.0255, 0.8873], ["O", 0.2722, 0.8768, 0.659], ["Si", 0.4068, 0.8673, 0.8067], ["Si", 0.6289, 0.8344, 0.66], ["O", 0.6213, 0.2843, 0.5625], ["Hf", 0.9306, 0.8799, 0.8166], ["O", 0.3909, 0.7327, 0.8017], ["Hf", 0.651, 0.5492, 0.6682], ["O", 0.9769, 0.2846, 0.5442], ["Hf", 0.5686, 0.9369, 0.89], ["O", 0.4134, 0.9408, 0.7631], ["O", 0.2916, 0.8726, 0.5541], ["N", 0.6424, 0.1249, 0.6567], ["O", 0.2098, 0.5402, 0.5525], ["N", 0.6405, 0.5781, 0.7934], ["O", 0.4235, 0.098, 0.6981], ["O", 0.8769, 0.597, 0.5137], ["O", 0.3926, 0.4212, 0.589], ["O", 0.3966, 0.6853, 0.5272], ["O", 0.5107, 0.864, 0.5566], ["O", 0.1612, 0.6999, 0.6166], ["Hf", 0.7466, 0.2603, 0.6816], ["Si", 0.7351, 0.5303, 0.9228], ["Hf", 0.7185, 0.7287, 0.7726], ["N", 0.0905, 0.6044, 0.9611], ["O", 0.704, 0.6547, 0.9417], ["N", 0.2969, 0.5263, 0.7601], ["Si", 0.8561, 0.1494, 0.8423], ["Hf", 0.1371, 0.1482, 0.9204], ["O", 0.9617, 0.2056, 0.815], ["Hf", 0.9101, 0.2007, 0.5892], ["O", 0.5165, 0.8948, 0.8342], ["O", 0.0318, 0.0225, 0.921], ["O", 0.3354, 0.8995, 0.9797], ["Hf", 0.4672, 0.6219, 0.7648], ["O", 0.5556, 0.1462, 0.7695], ["N", 0.6723, 0.9057, 0.6167], ["N", 0.4033, 0.8832, 0.4812], ["O", 0.5716, 0.7543, 0.7491], ["N", 0.7338, 0.8669, 0.8936], ["Hf", 0.9633, 0.5902, 0.701], ["N", 0.8606, 0.308, 0.6342], ["O", 0.4255, 0.3409, 0.9774], ["Si", 0.6446, 0.8586, 0.5681], ["O", 0.0756, 0.3005, 0.8976], ["Hf", 0.8821, 0.9396, 0.9223], ["O", 0.7702, 0.1014, 0.5893], ["O", 0.8722, 0.522, 0.9243], ["O", 0.1901, 0.8508, 0.7318], ["O", 0.8827, 0.7147, 0.8139], ["O", 0.4436, 0.4746, 0.8115], ["O", 0.0902, 0.5507, 0.4697], ["N", 0.2066, 0.357, 0.6281], ["Si", 0.6331, 0.2148, 0.7999], ["O", 0.8517, 0.4704, 0.8083], ["O", 0.9789, 0.796, 0.9417], ["O", 0.0206, 0.1469, 0.4822], ["O", 0.8149, 0.5823, 0.6534], ["N", 0.9129, 0.3183, 0.9694], ["O", 0.0844, 0.2691, 0.7165], ["O", 0.5824, 0.1048, 0.8984], ["Si", 0.287, 0.0394, 0.8488], ["Si", 0.7277, 0.0336, 0.6303], ["Si", 0.1907, 0.8005, 0.8414], ["O", 0.8546, 0.019, 0.6564], ["Si", 0.1254, 0.9755, 0.739], ["O", 0.0067, 0.5204, 0.5776], ["O", 0.0578, 0.8359, 0.8572], ["O", 0.4239, 0.2247, 0.6316], ["Hf", 0.3893, 0.1156, 0.7582], ["O", 0.8267, 0.225, 0.8819], ["O", 0.8848, 0.015, 0.8529], ["Si", 0.9356, 0.2504, 0.4979], ["O", 0.2693, 0.3335, 0.8175], ["O", 0.9136, 0.4394, 0.7307], ["Si", 0.336, 0.415, 0.7867], ["N", 0.0205, 0.4777, 0.6541], ["O", 0.3811, 0.4087, 0.6715], ["O", 0.7872, 0.6291, 0.7308], ["N", 0.0475, 0.9076, 0.6188], ["N", 0.0343, 0.1491, 0.6264], ["Hf", 0.2033, 0.6628, 0.7493], ["O", 0.0351, 0.605, 0.7572], ["O", 0.759, 0.4705, 0.5662], ["O", 0.6449, 0.1954, 0.9801], ["N", 0.5533, 0.8359, 0.9413], ["N", 0.2752, 0.9099, 0.8262], ["O", 0.7462, 0.1465, 0.8123], ["Hf", 0.1469, 0.8265, 0.5771], ["O", 0.8124, 0.0769, 0.9485], ["O", 0.396, 0.3241, 0.7507], ["O", 0.6642, 0.3441, 0.7838], ["O", 0.5149, 0.8936, 0.6747], ["Si", 0.6293, 0.4157, 0.5749], ["O", 0.6184, 0.4436, 0.6239], ["Hf", 0.0277, 0.4578, 0.9269], ["O", 0.7181, 0.4158, 0.701], ["Hf", 0.1501, 0.5234, 0.6118], ["Hf", 0.7741, 0.2429, 0.9398], ["O", 0.7001, 0.4162, 0.9491], ["O", 0.5573, 0.0949, 0.4906], ["O", 0.8384, 0.2141, 0.7275], ["Hf", 0.8759, 0.91, 0.713], ["N", 0.713, 0.9505, 0.5352], ["N", 0.9154, 0.3601, 0.4654], ["Si", 0.5056, 0.1683, 0.6669], ["Si", 0.3502, 0.342, 0.9368], ["Hf", 0.3775, 0.8686, 0.7044], ["N", 0.7992, 0.1927, 0.5024], ["O", 0.527, 0.5028, 0.7179], ["Si", 0.3509, 0.3463, 0.6275], ["Hf", 0.3789, 0.5186, 0.5371], ["N", 0.3944, 0.4415, 0.4812], ["O", 0.673, 0.5136, 0.88], ["O", 0.2397, 0.424, 0.9428], ["O", 0.5483, 0.2817, 0.695], ["Si", 0.6929, 0.7946, 0.9381], ["Hf", 0.879, 0.474, 0.6141], ["O", 0.377, 0.1217, 0.8216], ["O", 0.2191, 0.0708, 0.7499], ["Hf", 0.0889, 0.6989, 0.9064]]}, "structure_after_r2scan": {"lattice_angstrom": [[11.771, 0.0, 0.0], [0.0, 11.771, 0.0], [0.0, 0.0, 33.039]], "sites_fractional": [["Al", 0.9757, 0.0301, 0.4497], ["In", 0.3057, 0.3163, 0.4452], ["Al", 0.9975, 0.4622, 0.4436], ["In", 0.2879, 0.7928, 0.4419], ["Al", 0.4818, 0.9937, 0.4607], ["In", 0.7662, 0.2717, 0.4437], ["Al", 0.5019, 0.5058, 0.4509], ["In", 0.712, 0.7029, 0.4298], ["As", 0.1285, 0.3632, 0.3986], ["As", 0.3887, 0.1284, 0.4086], ["As", 0.1065, 0.8848, 0.4088], ["As", 0.3902, 0.6304, 0.402], ["As", 0.6057, 0.3733, 0.4034], ["As", 0.8753, 0.1291, 0.3958], ["As", 0.6016, 0.8789, 0.4039], ["As", 0.891, 0.6107, 0.4003], ["Al", 0.0022, 0.247, 0.3554], ["In", 0.248, 0.0056, 0.3604], ["Al", 0.0003, 0.7512, 0.3586], ["In", 0.2524, 0.5044, 0.3566], ["Al", 0.4987, 0.2443, 0.3578], ["In", 0.7434, 0.9929, 0.3565], ["Al", 0.4994, 0.7528, 0.3559], ["In", 0.7464, 0.4939, 0.3558], ["As", 0.1142, 0.125, 0.3117], ["As", 0.3858, 0.375, 0.3117], ["As", 0.1142, 0.625, 0.3117], ["As", 0.3858, 0.875, 0.3117], ["As", 0.6142, 0.125, 0.3117], ["As", 0.8858, 0.375, 0.3117], ["As", 0.6142, 0.625, 0.3117], ["As", 0.8858, 0.875, 0.3117], ["Al", 0.0, 0.0, 0.2672], ["In", 0.25, 0.25, 0.2672], ["Al", 0.0, 0.5, 0.2672], ["In", 0.25, 0.75, 0.2672], ["Al", 0.5, 0.0, 0.2672], ["In", 0.75, 0.25, 0.2672], ["Al", 0.5, 0.5, 0.2672], ["In", 0.75, 0.75, 0.2672], ["As", 0.1142, 0.375, 0.2227], ["As", 0.3858, 0.125, 0.2227], ["As", 0.1142, 0.875, 0.2227], ["As", 0.3858, 0.625, 0.2227], ["As", 0.6142, 0.375, 0.2227], ["As", 0.8858, 0.125, 0.2227], ["As", 0.6142, 0.875, 0.2227], ["As", 0.8858, 0.625, 0.2227], ["Al", 0.0, 0.25, 0.1781], ["In", 0.25, 0.0, 0.1781], ["Al", 0.0, 0.75, 0.1781], ["In", 0.25, 0.5, 0.1781], ["Al", 0.5, 0.25, 0.1781], ["In", 0.75, 0.0, 0.1781], ["Al", 0.5, 0.75, 0.1781], ["In", 0.75, 0.5, 0.1781], ["As", 0.1142, 0.125, 0.1336], ["As", 0.3858, 0.375, 0.1336], ["As", 0.1142, 0.625, 0.1336], ["As", 0.3858, 0.875, 0.1336], ["As", 0.6142, 0.125, 0.1336], ["As", 0.8858, 0.375, 0.1336], ["As", 0.6142, 0.625, 0.1336], ["As", 0.8858, 0.875, 0.1336], ["Al", 0.0029, 0.9909, 0.089], ["In", 0.2527, 0.2519, 0.0884], ["Al", 0.0034, 0.4996, 0.0885], ["In", 0.2526, 0.7468, 0.085], ["Al", 0.4959, 0.0043, 0.0896], ["In", 0.7572, 0.2419, 0.0916], ["Al", 0.4964, 0.5082, 0.0868], ["In", 0.7453, 0.752, 0.0859], ["As", 0.1196, 0.3785, 0.0437], ["As", 0.3958, 0.1351, 0.0435], ["As", 0.099, 0.8599, 0.04], ["As", 0.3941, 0.6365, 0.0345], ["As", 0.6258, 0.3776, 0.0507], ["As", 0.8929, 0.1175, 0.0463], ["As", 0.5994, 0.8807, 0.0432], ["As", 0.8863, 0.6192, 0.0409], ["Al", 0.0197, 0.2328, 0.002], ["In", 0.2462, 0.0019, 0.0098], ["Al", 0.006, 0.71, 0.9888], ["In", 0.2345, 0.5213, 0.9958], ["Al", 0.536, 0.2554, 0.0015], ["In", 0.7352, 0.0133, 0.0033], ["Al", 0.4677, 0.8179, 0.9862], ["In", 0.8022, 0.4354, 0.0069], ["N", 0.0305, 0.9757, 0.6972], ["Hf", 0.4278, 0.1709, 0.8791], ["O", 0.3525, 0.6967, 0.7206], ["O", 0.938, 0.7605, 0.6976], ["O", 0.0113, 0.937, 0.7743], ["Si", 0.9959, 0.013, 0.6481], ["O", 0.5572, 0.5012, 0.5477], ["Si", 0.4463, 0.3735, 0.7104], ["Hf", 0.0381, 0.5922, 0.5248], ["O", 0.6854, 0.7199, 0.565], ["O", 0.7958, 0.8708, 0.7717], ["N", 0.1393, 0.124, 0.8499], ["Si", 0.7855, 0.8836, 0.5002], ["O", 0.0496, 0.3955, 0.7968], ["O", 0.7158, 0.8508, 0.6939], ["O", 0.122, 0.6405, 0.6925], ["Hf", 0.9593, 0.2955, 0.7565], ["O", 0.1303, 0.1546, 0.9786], ["Hf", 0.0569, 0.2961, 0.6594], ["Hf", 0.9812, 0.558, 0.8159], ["Hf", 0.6652, 0.1296, 0.5331], ["Hf", 0.1081, 0.804, 0.6699], ["O", 0.5962, 0.6912, 0.6543], ["Hf", 0.7378, 0.4626, 0.7637], ["O", 0.314, 0.2293, 0.9224], ["N", 0.0493, 0.5387, 0.8754], ["O", 0.058, 0.7557, 0.5338], ["O", 0.2281, 0.733, 0.8818], ["Si", 0.3979, 0.8176, 0.5293], ["O", 0.1342, 0.7001, 0.8079], ["Hf", 0.0996, 0.2854, 0.8411], ["Hf", 0.7109, 0.6, 0.5247], ["O", 0.4512, 0.3563, 0.8907], ["O", 0.8817, 0.9354, 0.4734], ["Hf", 0.5696, 0.4228, 0.8402], ["O", 0.553, 0.2396, 0.8418], ["O", 0.7506, 0.7574, 0.4893], ["O", 0.6223, 0.5808, 0.47], ["O", 0.7876, 0.8511, 0.9689], ["O", 0.2974, 0.0388, 0.8927], ["O", 0.2604, 0.8671, 0.6611], ["Si", 0.385, 0.8575, 0.8077], ["Si", 0.6184, 0.8252, 0.6604], ["O", 0.6163, 0.2775, 0.5635], ["Hf", 0.9144, 0.8689, 0.818], ["O", 0.364, 0.7238, 0.8005], ["Hf", 0.6446, 0.5412, 0.6715], ["O", 0.9789, 0.2721, 0.5455], ["Hf", 0.5743, 0.9074, 0.8897], ["O", 0.3993, 0.9316, 0.7647], ["O", 0.2876, 0.8601, 0.5551], ["N", 0.6321, 0.116, 0.6579], ["O", 0.2056, 0.5356, 0.5545], ["N", 0.6228, 0.5638, 0.7976], ["O", 0.4132, 0.087, 0.6995], ["O", 0.8736, 0.5873, 0.5149], ["O", 0.3856, 0.4092, 0.5893], ["O", 0.3943, 0.6774, 0.5265], ["O", 0.5081, 0.8563, 0.5562], ["O", 0.1496, 0.695, 0.6174], ["Hf", 0.7364, 0.2548, 0.6817], ["Si", 0.7297, 0.5153, 0.9222], ["Hf", 0.7017, 0.7131, 0.7763], ["N", 0.0852, 0.5901, 0.9617], ["O", 0.714, 0.6404, 0.9431], ["N", 0.2813, 0.5159, 0.7604], ["Si", 0.8455, 0.1425, 0.8427], ["Hf", 0.153, 0.1308, 0.9172], ["O", 0.9414, 0.2096, 0.8153], ["Hf", 0.9021, 0.192, 0.5894], ["O", 0.4908, 0.8774, 0.8381], ["O", 0.0415, 0.0095, 0.9211], ["O", 0.345, 0.8896, 0.979], ["Hf", 0.4534, 0.6087, 0.7671], ["O", 0.5421, 0.133, 0.7707], ["N", 0.6633, 0.8975, 0.6174], ["N", 0.3981, 0.878, 0.4819], ["O", 0.5559, 0.744, 0.7531], ["N", 0.7399, 0.8489, 0.8924], ["Hf", 0.9511, 0.5799, 0.702], ["N", 0.8526, 0.3016, 0.6341], ["O", 0.4508, 0.3384, 0.9715], ["Si", 0.6415, 0.8504, 0.5683], ["O", 0.08, 0.2936, 0.9019], ["Hf", 0.8922, 0.9312, 0.921], ["O", 0.7611, 0.0946, 0.5909], ["O", 0.8651, 0.5016, 0.9177], ["O", 0.1772, 0.841, 0.7334], ["O", 0.8706, 0.7033, 0.8158], ["O", 0.4287, 0.4599, 0.8102], ["O", 0.0888, 0.5445, 0.4722], ["N", 0.1965, 0.348, 0.6283], ["Si", 0.6221, 0.1978, 0.8013], ["O", 0.8438, 0.4631, 0.8092], ["O", 0.9813, 0.7844, 0.9422], ["O", 0.0181, 0.1372, 0.4825], ["O", 0.8077, 0.5723, 0.6559], ["N", 0.9171, 0.3167, 0.97], ["O", 0.0756, 0.2628, 0.717], ["O", 0.5436, 0.0698, 0.8998], ["Si", 0.2494, 0.0369, 0.8454], ["Si", 0.7184, 0.0251, 0.6316], ["Si", 0.1733, 0.7915, 0.8418], ["O", 0.8439, 0.0095, 0.658], ["Si", 0.1119, 0.9649, 0.7406], ["O", 0.001, 0.5125, 0.5791], ["O", 0.0422, 0.825, 0.8596], ["O", 0.412, 0.2135, 0.6331], ["Hf", 0.3761, 0.1066, 0.7585], ["O", 0.8135, 0.218, 0.8822], ["O", 0.8806, 0.0103, 0.8547], ["Si", 0.9357, 0.2412, 0.4991], ["O", 0.2554, 0.3209, 0.8178], ["O", 0.8989, 0.4323, 0.7313], ["Si", 0.3186, 0.4026, 0.7862], ["N", 0.0128, 0.4702, 0.655], ["O", 0.3716, 0.4009, 0.6713], ["O", 0.7636, 0.6162, 0.7326], ["N", 0.0381, 0.9012, 0.62], ["N", 0.0225, 0.1411, 0.6282], ["Hf", 0.191, 0.6551, 0.75], ["O", 0.0233, 0.5976, 0.7573], ["O", 0.7537, 0.4628, 0.5666], ["O", 0.6519, 0.1814, 0.9798], ["N", 0.5603, 0.8152, 0.9418], ["N", 0.253, 0.9033, 0.8259], ["O", 0.734, 0.1271, 0.8136], ["Hf", 0.1403, 0.8221, 0.5784], ["O", 0.8222, 0.0681, 0.9474], ["O", 0.3793, 0.3118, 0.7501], ["O", 0.6514, 0.3301, 0.7891], ["O", 0.5019, 0.881, 0.6747], ["Si", 0.6244, 0.4089, 0.5763], ["O", 0.6171, 0.4359, 0.6258], ["Hf", 0.0178, 0.4436, 0.9281], ["O", 0.7042, 0.4047, 0.7042], ["Hf", 0.1431, 0.5172, 0.6137], ["Hf", 0.7802, 0.2355, 0.9416], ["O", 0.7001, 0.404, 0.9506], ["O", 0.5562, 0.0868, 0.491], ["O", 0.8285, 0.2074, 0.727], ["Hf", 0.8625, 0.899, 0.7148], ["N", 0.7125, 0.9426, 0.5362], ["N", 0.9155, 0.3526, 0.4673], ["Si", 0.4952, 0.1583, 0.6682], ["Si", 0.3717, 0.355, 0.9325], ["Hf", 0.3672, 0.8559, 0.7058], ["N", 0.7981, 0.1856, 0.5048], ["O", 0.5129, 0.4924, 0.7202], ["Si", 0.3408, 0.336, 0.6278], ["Hf", 0.3742, 0.5114, 0.5379], ["N", 0.3902, 0.4369, 0.4818], ["O", 0.6557, 0.5023, 0.8818], ["O", 0.2736, 0.4473, 0.9393], ["O", 0.5355, 0.2721, 0.6961], ["Si", 0.7018, 0.7792, 0.9383], ["Hf", 0.8714, 0.4673, 0.6153], ["O", 0.3601, 0.1042, 0.8236], ["O", 0.2063, 0.0603, 0.7511], ["Hf", 0.0865, 0.6822, 0.9067]]}, "definitions": "The barrier for holes is the channel's valence edge less the insulator's, and that for electrons is the insulator's conduction edge less the channel's. By our own rule, the glass's valence edge passes over one filled level for every 20 anions, which in oxides usually puts it 0.2 to 0.7 eV under the highest, and with nitrogen can put it further. Its conduction edge passes over up to as many empty levels that are spread over fewer than ten atoms.", "run_times": ["r²SCAN and HSE06 on the channel's crystal in our DFT code (8 atoms): 322 s on 16 vCPUs (Intel Xeon).", "melt, quench and vibrations of the glass with PET-MAD, 6 runs (107 atoms): 1,753 to 2,466 s each on 4 vCPUs (AMD EPYC).", "r²SCAN relaxation of the glass in our DFT code, 6 runs (107 atoms): 233 to 1,098 s each on 16 vCPUs (Intel Xeon).", "levels of the glass in our DFT code, once with HSE06 and twice with dielectric-dependent PBE0, 6 runs (107 atoms): 593 to 858 s each on 16 vCPUs (Intel Xeon).", "melt and quench of the insulator on the channel with PET-MAD, 10 runs (248 atoms): 673 to 1,299 s each on 16 vCPUs (AMD EPYC, Intel Xeon).", "r²SCAN relaxation of the stack in our DFT code, 10 runs (248 atoms): 356 to 1,072 s each on 16 vCPUs (AMD EPYC, Intel Xeon)."]}